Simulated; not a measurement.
{"formula": "Ag3Ni2PtO6", "space_group": "C2/m", "property": "band gap", "method": {"name": "HSE06, without phonons or spin–orbit coupling", "program": "dft", "known_error": "In our tests HSE06 and r²SCAN disagreed on which magnets are half-metals, as on Co₂MnSi and Co₂FeSi, and we have no test of one spin's gap against measurement."}, "notes": ["HSE06 exaggerates a metal's splitting of the spins, and can make a half-metal of one that really has no such gap, or no moments.", "The calculation keeps the crystal's symmetry, so it could miss a gap that needs orbitals or charges to order, or atoms to pair.", "The remaining notes are on the crystal's structure and ground state.", "r²SCAN+U can choose the wrong magnetic order, or give one to a crystal that really has none."], "caution": "The crystal's structure or ground state is in some doubt; see the notes after the results.", "values": {"band_gap_eV": 0.0, "gap_of_one_spin_eV": 3.0, "sizes_of_the_largest_moments_within_atomic_spheres_μB": {"Ni": 1.57}}, "structure": {"cell": {"a": 5.262, "b": 9.103, "c": 6.412, "beta": 105.9}, "sites": [["Ag", "2a", 0, 0, 0], ["Ag", "4g", 0, 0.3372, 0], ["Ni", "4h", 0, 0.1669, 0.5], ["Pt", "2d", 0, 0.5, 0.5], ["O", "4i", 0.1164, 0, 0.336], ["O", "8j", 0.1092, 0.335, 0.3354]], "relaxed_in": "r²SCAN+U (U = 2.4 eV on Ni)", "starting_structure": "a guess, made by putting other elements into another crystal's structure, and relaxing or resizing it with learned potentials"}, "ground_state": {"method": "r²SCAN+U", "program": "dft", "energy_above_hull_meV_per_atom": 0, "band_gap_eV": 0.0, "band_gap_with_spin_orbit_eV": 0.0, "magnetic_order": "ferromagnetic"}, "notes_on_the_results": {"notes": ["It is a half-metal in HSE06: the minority spin has a gap of 3.00 eV, with the Fermi level about 0.5 eV above the gap's lower edge.", "In r²SCAN+U it is a half-metal too.", "The remaining notes are on the crystal's structure and ground state.", "The ground state's Fermi level lies about 0.5 eV below a gap of about 1.3 eV, with 1 hole between them for every 12 atoms.", "The crystal comes out as a metal with its U, which suits insulators: a U favours moments, and an order of charges or orbitals that would open a gap can be missed."]}, "run_times": {"this_property": ["HSE06 single point with band energies, 2 runs (12 atoms, 100 k-points, bands at 14 k-points, spin-polarised): 63 to 80 s each on 16 vCPUs (AMD EPYC).", "PBEsol+U single point, 2 runs (12 atoms, 18 k-points, spin-polarised): 8 s each on 4 vCPUs (AMD EPYC).", "PBEsol+U search for the lowest filling of the orbitals (12 atoms, 18 k-points, spin-polarised, light settings): 12 s on 4 vCPUs (AMD EPYC).", "Together these used 40 vCPU-minutes."]}}